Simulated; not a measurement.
{"formula": "Ca2CoIr3", "space_group": "R-3m", "property": "orbital make-up of the electronic states", "method": {"name": "r²SCAN, with Löwdin's projections of the states", "program": "our DFT code", "known_error": "In our tests on 61 crystals, our DFT code and VASP agreed within 0.05 eV on a centre and 1 point on a share nine times in ten, but another choice of orbitals often changes a share by 10 to 60% of itself, and typically moves a centre by 0.1 eV, or by 0.3 for an early metal's d and 0.7 for a metal's p."}, "notes": ["Our DFT code projects the states on free atoms' orbitals, made orthogonal by Löwdin's method, and our own script averages over energy, so counts and shares are approximate.", "A shell's centre is the mean energy of the middle 80% of its filled states, over all its element's atoms, and its marks are the means around their 10% and 90% points. Its count includes its share of the bonds, so a formally empty shell has one too.", "Energies are from the Fermi level, and states are counted down to −12 eV. A shell may have gaps between its marks, so its centre is a mean and needn't be a level. Weight in a distant band can pull a mark far out, and the centre too.", "Densities of states are of both spins, and are converged to about 5%, except beside narrow peaks and in dips. Those at the Fermi level are averaged over about 0.1 eV, so beside a steep edge they take in its tail.", "The rest of the states lies in shells that aren't named, such as most elements' outer s, or in no orbital, as between the atoms. Most metals' empty p shells aren't projected on, so their neighbours' counts and shares take in part of that weight.", "The empty d shell of Ca is projected on for the shares, and not for the counts.", "The d shell of Ca is wide enough to take in part of the neighbours' states, so its weight at the Fermi level can be too high.", "These states are calculated without spin–orbit coupling, which would split Ir 5d.", "The remaining notes are on the crystal's structure and ground state.", "r²SCAN puts the magnetic metals Cr, Fe and Co too low in energy beside many of their compounds, so one that has been made can seem unstable, most of all where that element is among its competing phases.", "r²SCAN can give a metal moments that are too large, or that the real one lacks, and can choose the wrong order."], "values": {"filled_shells": {"Co 3d": {"electrons_per_atom": 7.7, "centre_eV": -2.23, "lower_mark_eV": -4.1, "upper_mark_eV": -0.5}, "Ir 5d": {"electrons_per_atom": 8.2, "centre_eV": -2.68, "lower_mark_eV": -4.7, "upper_mark_eV": -0.6}}, "states_at_the_fermi_level_per_eV_per_atom": 0.74, "mean_states_per_eV_per_atom_in_ranges_from_the_fermi_level": {"−1.5 to 0 eV": 1.15, "−0.3 to 0 eV": 1.04, "0 to 0.3 eV": 0.62, "0 to 1.5 eV": 0.62}, "shares_at_the_fermi_level_percent": {"Ir 5d": 64, "Co 3d": 23, "Ca 3d": 5, "the rest": 8}, "states_at_the_fermi_level_per_eV_per_atom_of_its_element": {"Ca 3d": 0.12, "Co 3d": 1.03, "Ir 5d": 0.95}}, "structure": {"cell": {"a": 5.343, "c": 12.512}, "sites": [["Ca", "6c", 0, 0, 0.3757], ["Co", "3a", 0, 0, 0], ["Ir", "9d", 0.5, 0, 0.5]], "relaxed_in": "r²SCAN", "starting_structure": "a calculated one from the Alexandria database"}, "ground_state": {"method": "r²SCAN", "program": "our DFT code", "energy_above_hull_meV_per_atom": 23, "magnetic_order": "ferromagnetic"}, "notes_on_the_results": {"notes": ["Within 1.5 eV of the Fermi level the density of states, per eV and atom and averaged over about 0.1 eV, is highest (1.40) at −1.25 eV. Within 1.5 eV of the Fermi level it is lowest (0.45) at +0.65 eV."]}, "run_times": {"this_property": ["Our DFT code, r²SCAN single point with density of states, 2 runs (6 atoms, 8×8×8 k-mesh, 15×15×15 k-mesh for the density of states, spin-polarised): 22 to 26 s each on 16 vCPUs (AMD EPYC).", "Of these, the runs added for the analysis of the shells (methods run: r²SCAN) used 5.9 vCPU-minutes.", "Of these, the runs added for the analysis of the Fermi level (methods run: r²SCAN) used 6.9 vCPU-minutes.", "A calculation may also rest on runs that weren't added for it."]}}